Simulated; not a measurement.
{"formula": "C15H18F2O4", "space_group": "P2_1", "property": "spin–orbit splittings at the band edges", "method": {"name": "r²SCAN with spin–orbit coupling", "program": "dft", "known_error": "In our tests on 11 semiconductors with no atom heavier than tellurium, r²SCAN's split-off energies were typically 5% under the measured ones (in Carrier and Wei, arXiv:cond-mat/0403409), while its gaps are usually too narrow, and its spin splittings have had only one test against measurement (Sakano et al., arXiv:1205.3005)."}, "notes": ["The bands, and so the gap, were made self-consistent with spin–orbit coupling, with no atom moved.", "The remaining notes are on the crystal's structure and ground state.", "In a crystal of molecules, the gap in r²SCAN+rVV10 was typically 35 to 45% narrower than by G₀W₀ in our tests."], "structure": {"cell": {"a": 10.237, "b": 6.523, "c": 10.789, "beta": 112.77}, "sites": [["C", "2a", 0.0197, 0, 0.338], ["C", "2a", 0.0873, 0.8143, 0.425], ["C", "2a", 0.1018, 0.77, 0.0042], ["C", "2a", 0.1185, 0.1849, 0.3838], ["C", "2a", 0.1929, 0.0007, 0.8688], ["C", "2a", 0.1997, 0.813, 0.9337], ["C", "2a", 0.2402, 0.7816, 0.4412], ["C", "2a", 0.2587, 0.8886, 0.2165], ["C", "2a", 0.2659, 0.7155, 0.316], ["C", "2a", 0.2733, 0.1367, 0.4131], ["C", "2a", 0.2859, 0.0429, 0.8066], ["C", "2a", 0.302, 0.6701, 0.9365], ["C", "2a", 0.308, 0.094, 0.2882], ["C", "2a", 0.3877, 0.8987, 0.8093], ["C", "2a", 0.3958, 0.7126, 0.8747], ["H", "2a", -0.004, 0.9665, 0.2325], ["H", "2a", -0.0093, 0.7893, 0.9382], ["H", "2a", 0.0257, 0.6748, 0.3853], ["H", "2a", 0.0813, 0.5374, 0.6547], ["H", "2a", 0.0824, 0.3106, 0.3115], ["H", "2a", 0.0907, 0.838, 0.5266], ["H", "2a", 0.1205, 0.2418, 0.4798], ["H", "2a", 0.1152, 0.1142, 0.8692], ["H", "2a", 0.1154, 0.6113, 0.0407], ["H", "2a", 0.1866, 0.6001, 0.2609], ["H", "2a", 0.2804, 0.1885, 0.7559], ["H", "2a", 0.2877, 0.6637, 0.5172], ["H", "2a", 0.309, 0.5251, 0.9883], ["H", "2a", 0.3363, 0.8505, 0.173], ["H", "2a", 0.4034, 0.5017, 0.4029], ["H", "2a", 0.4499, 0.2473, 0.5433], ["H", "2a", 0.4597, 0.9329, 0.7605], ["H", "2a", 0.4757, 0.6008, 0.8786], ["O", "2a", 0.1232, 0.9098, 0.1136], ["O", "2a", 0.3214, 0.9628, 0.4971], ["O", "2a", 0.3549, 0.3013, 0.4843], ["O", "2a", 0.4038, 0.6298, 0.355], ["F", "2a", 0.2616, 0.2525, 0.1987], ["F", "2a", 0.4533, 0.0946, 0.3324]], "relaxed_in": "r²SCAN+rVV10", "starting_structure": "a measured one from the Crystallography Open Database"}, "values": {"r²SCAN_gap_without_the_coupling_eV": 4.69, "r²SCAN_gap_with_the_coupling_eV": 4.69, "valence_top_at": "Γ", "conduction_bottom_at": "Γ", "valence_spin_splitting_meV": 0, "valence_spin_splitting_coefficient_α_eV_Å": "under 0.05", "conduction_spin_splitting_meV": 0, "conduction_spin_splitting_coefficient_α_eV_Å": "under 0.05"}, "ground_state": {"method": "r²SCAN+rVV10", "program": "dft", "energy_above_hull_meV_per_atom": 209, "magnetic_order": "none"}, "notes_on_the_results": {"notes": ["Without the coupling, neither edge is a threefold level that lies clear of the other bands, so no split-off energy is given.", "Spins at the valence edge: the band's two branches lie within 1 meV of each other. Near Γ they have no splitting that is linear in k, or one with a coefficient under 0.05 eV Å.", "Spins at the conduction edge: the band's two branches lie within 1 meV of each other. Near Γ they have no splitting that is linear in k, or one with a coefficient under 0.05 eV Å.", "The remaining notes are on the crystal's structure and ground state.", "Its volume ends 5% smaller than in the measured structure from which it began. The calculation leaves out thermal and zero-point expansion."]}, "run_times": {"this_property": ["r²SCAN single point, 2 runs (78 atoms): 6 s (18 k-points) and 35 s (60 k-points) on 16 vCPUs.", "r²SCAN single point with band energies, 2 runs (78 atoms, 18 k-points): 21 s (bands at 5 k-points) and 54 s (bands at 46 k-points) on 16 vCPUs (Intel Xeon).", "r²SCAN+SOC single point with band energies (78 atoms, 18 k-points, with a search for the band edges over many further k-points): 5.2 min on 16 vCPUs (Intel Xeon).", "Together these used 1.9 vCPU-hours."]}}